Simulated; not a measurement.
{"formula": "BaSn3S6", "space_group": "P2_1/m", "property": "band gap", "method": {"name": "HSE06, without phonons or spin–orbit coupling, but for the values that name the coupling", "program": "dft", "known_error": "In our tests on 150 semiconductors to which it gave 1 to 4 eV, HSE06 missed the measured gap by 0.3 eV on average, and was up to about 1 eV too narrow in ionic ones."}, "notes": ["HSE06's band edges were sought on its k-mesh, at points where the ground state's bands lie at or near their edges, and where its own levels pointed to a narrower gap. So a place that symmetry doesn't fix is usually taken from those bands, and is only rough.", "The change that spin–orbit coupling makes to the gap is from HSE06 made self-consistent with it.", "Coordinates of k are in the reciprocal axes of the conventional cell."], "values": {"band_gap_eV": 1.14, "gap_type": "indirect", "valence_top_at": "near k = (0.49, 0.27, −0.04)", "conduction_bottom_at": "zone-boundary point k = (0.5, 0, 0)", "least_direct_gap_eV": 1.44, "least_direct_gap_at": "near k = (0.11, 0.35, 0.22)", "band_gap_with_spin_orbit_eV": 1.14, "least_direct_gap_with_spin_orbit_eV": 1.44}, "structure": {"cell": {"a": 11.617, "b": 3.894, "c": 11.729, "beta": 112.77}, "sites": [["Ba", "2e", 0.1353, 0.25, 0.3906], ["Sn", "2e", 0.2324, 0.25, 0.7704], ["Sn", "2e", 0.471, 0.25, 0.3415], ["Sn", "2e", 0.8558, 0.25, 0.9909], ["S", "2e", 0.0384, 0.25, 0.8111], ["S", "2e", 0.2573, 0.25, 0.1775], ["S", "2e", 0.4464, 0.25, 0.7447], ["S", "2e", 0.6306, 0.25, 0.5591], ["S", "2e", 0.6751, 0.25, 0.0732], ["S", "2e", 0.8547, 0.25, 0.3921]], "relaxed_in": "r²SCAN+rVV10", "starting_structure": "a calculated one from the Alexandria database"}, "ground_state": {"method": "r²SCAN+rVV10", "program": "dft", "energy_above_hull_meV_per_atom": 64, "band_gap_eV": 0.76, "band_gap_with_spin_orbit_eV": 0.76, "magnetic_order": "none"}, "run_times": {"this_property": ["HSE06 single point with band energies (20 atoms, 48 k-points, bands at 9 k-points): 56 s on 32 vCPUs (AMD EPYC).", "HSE06 single point with band energies (20 atoms, 15 k-points, bands at 3 k-points): 67 s on 16 vCPUs (Intel Xeon).", "HSE06+SOC single point with band energies (20 atoms, 15 k-points, bands at 3 k-points): 97 s on 32 vCPUs (AMD EPYC).", "Together these used 99 vCPU-minutes."]}}